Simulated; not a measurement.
{"formula": "CoPdPt2", "space_group": "P4/mmm", "property": "magnetic moments under pressure", "method": {"name": "r²SCAN, from cells of slightly less and more volume with the shape and atoms relaxed, at 0 K", "program": "dft", "known_error": "In our tests of r²SCAN on three strongly magnetic metals, the net moment's fall with pressure was within 12% of the measured one in two of them, but three times too small in YFe₂, and in 29 crystals whose d ln m/d ln V was 1 or more, another meta-GGA found no magnetic order in half, and typically differed by a factor of two in the rest."}, "notes": ["The values leave out spin–orbit coupling.", "The remaining notes are on the crystal's structure and ground state.", "r²SCAN can give a metal moments that are too large, or that the real one lacks, and can choose the wrong order."], "structure": {"cell": {"a": 2.716, "c": 7.704}, "sites": [["Co", "1a", 0, 0, 0], ["Pd", "1b", 0, 0, 0.5], ["Pt", "2h", 0.5, 0.5, 0.2318]], "relaxed_in": "r²SCAN", "starting_structure": "a calculated one from the Alexandria database"}, "values": {"log_moment_slope_with_log_volume": 0.15, "hydrostatic_bulk_modulus_GPa": 225}, "ground_state": {"method": "r²SCAN", "program": "dft", "energy_above_hull_meV_per_atom": 0, "magnetic_order": "ferromagnetic"}, "notes_on_the_results": {"notes": ["With 2% less and more volume (steps of 0.02 in ln V), and the shape and atoms relaxed, in the same magnetic order, the pressure changes by +4.76 and −4.25 GPa, which is a bulk modulus of 225 GPa. Each 1% of volume changes a by 0.29% and c by 0.41%.", "The integral of the spin density's size, which is 0.86 μB per atom, changes by −0.37% when squeezed and by +0.23% when stretched, so d ln m/d ln V is 0.15. The net moment changes by −0.009 and +0.007 μB per formula unit."]}, "run_times": {"this_property": ["r²SCAN relaxation in a fixed cell, 5 runs (4 atoms, 3,468 k-points, spin-polarised): from 15 s (2 steps) to 26 s (3 steps) on 16 vCPUs (AMD EPYC), summing to 95 s."]}}